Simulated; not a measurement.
{"formula": "Cs2LiBiCl6", "space_group": "Fm-3m", "property": "refractive index and optical absorption", "method": {"name": "r²SCAN+rVV10 by independent particles, moved to HSE06's gap, without excitons, local fields, phonons or spin–orbit coupling", "program": "dft", "known_error": "In our tests on 54 crystals with direct gaps over 1.2 eV, it missed the refractive index measured below the gap by 3% on average, while Abbe numbers were about a quarter too high, and absorption near the edge was often only half the measured."}, "notes": ["The onsets share the error of HSE06's gap. In our tests on 56 compounds of Tl, Pb or Bi, HSE06 without spin–orbit coupling missed the measured gap by 0.5 eV on average, and was usually too wide.", "The remaining notes are on the crystal's structure and ground state.", "Without spin–orbit coupling, the gap in r²SCAN+rVV10 of a compound of Pb, Bi or Po can be far wider than the real one, as it is in PbTe and Bi₂Te₃.", "With spin–orbit coupling a gap in r²SCAN+rVV10 is usually too narrow, so it needn't be nearer the real one than the gap without."], "caution": "Some of these results are doubtful; see the notes after them.", "structure": {"cell": {"a": 10.498}, "sites": [["Cs", "8c", 0.25, 0.25, 0.25], ["Li", "4a", 0, 0, 0], ["Bi", "4b", 0.5, 0.5, 0.5], ["Cl", "24e", 0.2432, 0, 0]], "relaxed_in": "r²SCAN+rVV10", "starting_structure": "a calculated one from the Materials Project"}, "values": {"refractive_index_at_long_wavelengths": 1.87, "electronic_permittivity": 3.48, "refractive_index_at_589_nm": 1.91, "abbe_number": 25, "onset_of_direct_absorption_at_1_per_μm_eV": 4.92, "onset_above_band_gap_eV": 0.39, "onset_of_direct_absorption_at_10_per_μm_eV": 4.94, "direct_absorption_at_589_nm_per_μm": 0, "efficiency_of_an_ideal_solar_cell_0.5_μm_thick_by_direct_absorption_percent": 0.0}, "ground_state": {"method": "r²SCAN+rVV10", "program": "dft", "energy_above_hull_meV_per_atom": 0, "magnetic_order": "none"}, "notes_on_the_results": {"notes": ["Every transition is moved up by 0.53 eV, which makes the least direct gap 4.92 eV, as in HSE06. The band gap in HSE06 is 4.53 eV, and without phonons nothing is absorbed between the two.", "The transition across r²SCAN+rVV10's least direct gap, at L, is allowed: its Kane energy 2|p|²/m is 1.58 eV, as a mean over polarisations.", "Up to 12 eV, the mean ε₂, smoothed by 0.1 eV, has peaks of 5.4 at 5.6 eV, 4.0 at 6.5 eV and 4.5 at 9.3 eV.", "Spin–orbit coupling, which is left out, narrows the least direct gap by 1.05 eV, and may move the onsets by as much."]}, "run_times": {"this_property": ["HSE06 single point with band energies (10 atoms, 16 k-points, bands at 2 k-points): 14 s on 16 vCPUs (Intel Xeon).", "r²SCAN+rVV10 single point with independent-particle optics (10 atoms, 4×4×4 k-mesh, 91 bands, k·p interpolation between the k-points): 18 s on 4 vCPUs (AMD EPYC).", "r²SCAN+rVV10 single point with independent-particle optics (10 atoms, 4×4×4 k-mesh, 1 k-point for the optics, 26 empty bands): 13 s on 4 vCPUs (AMD EPYC).", "Together these used 5.8 vCPU-minutes."]}}